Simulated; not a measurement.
{"property": "adsorption energy beyond DFT", "adsorbate": "CO", "adsorbate_name": "carbon monoxide", "adsorbate_formula": "CO", "surface": "a free monolayer of MoS₂", "series": ["Adsorption of light diatomic gases on a free monolayer of MoS₂, changing the molecule", "Adsorption of CO on layered materials, changing the material"], "definition": "The energy of the slab with one adsorbate, less those of the relaxed clean slab and the free adsorbate, so that a negative one means binding. It has no zero-point, thermal or spin–orbit term.", "slab": "The sheet has the bulk crystal's lattice, and one atom is held so that it can't drift. Its cell has 32 S and 16 Mo, and one adsorbate on one side, which is 0.72 per nm².", "structures": "A value beyond DFT is from single points on r²SCAN+rVV10's lattice and structures, and not at its own minimum. The structure with the adsorbate is the lowest found in which it stays whole, from poses that learned potentials proposed. No atom of it is within bonding distance of the surface, and it has no ordinary hydrogen bond.", "methods": {"RPA": "Exact exchange and the RPA's correlation on PBEsol's orbitals, with PAW, cutoffs of 570 eV for the orbitals and 200 eV for the response, and the DFT code's own corrections for that cutoff and for the mesh. It takes the whole slab, without spin, in a cell 18 Å high, with the k-point (0.5, 0.5), and the free adsorbate in a box. rSE adds renormalised single excitations.", "the functionals": "Plane-wave PAW DFT, with a dipole correction and Gaussian smearing of 0.01 eV, extrapolated to none. r²SCAN+rVV10 relaxed the slabs at a cutoff of 570 eV with a shifted 2×2 mesh. rev-vdW-DF2, RPBE-D3, HSE06-D3 and ωB97M-V are self-consistent single points on those structures, at 510 eV (570 for ωB97M-V). D3 is the dftd3 library's, with zero damping for RPBE and Becke–Johnson damping for HSE06. The free adsorbate is in a box, at Γ. The DFT code's cutoffs are the middle of a smooth edge, and its single points have its search for lower electronic states. The slab's runs have no spin, and that with the adsorbate was tested for a magnetic state."}, "known_errors": {"beyond DFT": "This sort of face and adsorbate is unchecked against measurements. In 76 adsorptions on covalent faces, mostly weak ones (with a median of 0.4 eV), correcting a cluster to CCSD(T) moved RPA+rSE by 0.03 eV (6%) on average, and the RPA alone lay 0.09 eV (17%) from the result. In tests of convergence alone, a finer mesh or a higher response cutoff moved the RPA by 0.01 eV (1%) on average.", "the functionals": "Against 9 measured energies of hydrocarbons, N₂ and CO on graphite or graphene, r²SCAN+rVV10 passed our check. It missed them by 0.01 eV on average (3% of their mean), and changes between like cases by 0.02 eV (7%). The other methods' errors in the energies were 6% in rev-vdW-DF2 and 6% in RPBE-D3. No other layered crystal was checked, so this case counts as unchecked. In 76 adsorptions of molecules on silicon and, less often, its oxide and nitride, mostly weak ones, the mean differences from our values corrected to CCSD(T) were 8% (0.05 eV) for r²SCAN+rVV10, 10% for rev-vdW-DF2, 12% for ωB97M-V, 15% for RPBE-D3 and 17% for HSE06-D3. In 70 random cases, two searches that were at least as thorough as this one differed by over 0.05 eV in five (by up to 1.2 eV, or about 50%), and in a sixth only one of them found a minimum with the molecule whole. So a lower structure is missed in a few per cent or more. In 25 cases, 1.3 to 2 times the area moved the energy by 0.02 eV on average (1%), and 0.19 at most. In 27 cases on nine crystalline faces, a slab half as thick again moved it by 0.01 eV on average (1%) and 0.08 at most, but on rutile TiO₂(110) the thickness moved it by up to 0.3 eV (12%)."}, "adsorption_energy_eV": {"RPA+rSE": -0.09, "RPA": -0.07, "r²SCAN+rVV10": -0.1, "rev-vdW-DF2": -0.1, "RPBE-D3": -0.13, "HSE06-D3": -0.16, "ωB97M-V": -0.12}, "agreement": "All the methods agree on the sign.", "parts_of_RPA+rSE_eV": {"without_correlation": 0.13, "RPA_correlation": -0.2, "single_excitations": -0.02}, "structure": {"about": "In Å, from the slab's nearest atom, with z along the outward normal.", "cell_ang": [[12.693, 0.0, 0.0], [-6.346, 10.992, 0.0], [0.0, 0.0, 20.0]], "adsorbate": ["C -1.58 -0.07 3.15", "O -1.59 1.05 3.28"], "nearest_atoms_of_the_slab": ["S 0.00 0.00 0.00", "S -3.18 0.00 0.00", "S -1.59 2.75 0.00", "S -1.59 -2.75 0.00", "Mo -1.59 0.92 -1.55", "S -4.76 2.75 0.00", "S 1.58 2.75 0.00", "S 1.58 -2.75 0.00", "S -4.76 -2.75 0.00", "Mo 0.00 -1.83 -1.55"]}, "run_times": ["the RPA on PBEsol's orbitals, in the DFT code, 2 runs (48 to 50 atoms): 45 to 47 s each on one H200.", "the RPA on PBEsol's orbitals, for the free adsorbate, in the DFT code (2 atoms): 14 s on one H200."]}